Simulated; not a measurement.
{"formula": "(C6H12N10)Cl2", "space_group": "P-1", "property": "refractive index and optical absorption", "method": {"name": "r²SCAN+rVV10 by independent particles, moved to HSE06's gap, without excitons, local fields, phonons or spin–orbit coupling", "program": "dft", "known_error": "In our tests on three crystals of molecules or rare-gas atoms the refractive index was 6 to 9% too high, partly because their relaxed cells are denser than the measured ones."}, "notes": ["Local fields, which are strong in a molecule or a molecular ion, would lower the index most along its bonds, and can halve the birefringence.", "The onsets rest on HSE06's gap, which is too narrow in such crystals, and leave out excitons, which lower a real edge and so take back much of that error, or reverse it. In our two tests, that gap lay 0.3 and 0.4 eV above the measured edge of absorption.", "Coordinates of k are in the reciprocal axes of the conventional cell.", "The remaining notes are on the crystal's structure and ground state.", "In a crystal of molecules, the gap in r²SCAN+rVV10 was typically 35 to 45% narrower than by G₀W₀ in our tests."], "values": {"refractive_index_at_long_wavelengths": 1.8, "electronic_permittivity": 3.28, "refractive_index_at_589_nm": 1.89, "refractive_index_at_589_nm_by_polarisation": {"at 37° from b": 1.57, "at 9° from c": 1.82, "at 29° from a": 2.28}, "birefringence_at_long_wavelengths": 0.53, "birefringence_at_589_nm": 0.72, "abbe_number": 8.2, "onset_of_direct_absorption_at_1_per_μm_eV": 3.18, "onset_above_band_gap_eV": 0.17, "onset_of_direct_absorption_at_10_per_μm_eV": 3.18, "direct_absorption_at_589_nm_per_μm": 0, "efficiency_of_an_ideal_solar_cell_0.5_μm_thick_by_direct_absorption_percent": 2.8}, "structure": {"cell": {"a": 6.079, "b": 7.074, "c": 7.462, "alpha": 70.4, "beta": 82.5, "gamma": 86.38}, "sites": [["C", "2i", 0.0546, 0.2016, 0.2181], ["C", "2i", 0.2431, 0.64, 0.9063], ["C", "2i", 0.447, 0.5258, 0.9212], ["H", "2i", 0.1687, 0.1448, 0.957], ["H", "2i", 0.1993, 0.1578, 0.459], ["H", "2i", 0.1779, 0.486, 0.6203], ["H", "2i", 0.3087, 0.7005, 0.5009], ["H", "2i", 0.3419, 0.0495, 0.2967], ["H", "2i", 0.4881, 0.5215, 0.1998], ["N", "2i", 0.0468, 0.1929, 0.0429], ["N", "2i", 0.1298, 0.6931, 0.7455], ["N", "2i", 0.1348, 0.7073, 0.0371], ["N", "2i", 0.1654, 0.6388, 0.5814], ["N", "2i", 0.2068, 0.1278, 0.3339], ["Cl", "2i", 0.3756, 0.1545, 0.7069]], "relaxed_in": "r²SCAN+rVV10", "starting_structure": "a measured one from the Crystallography Open Database"}, "ground_state": {"method": "r²SCAN+rVV10", "program": "dft", "energy_above_hull_meV_per_atom": 225, "magnetic_order": "none"}, "notes_on_the_results": {"notes": ["Every transition is moved up by 0.79 eV, which makes the least direct gap 3.18 eV, as in HSE06. The band gap in HSE06 is 3.01 eV, and without phonons nothing is absorbed between the two.", "The transition across r²SCAN+rVV10's least direct gap, at the zone-boundary point k = (0, 0.5, 0.5), is allowed: its Kane energy 2|p|²/m is 1.76 eV, as a mean over polarisations.", "Some polarisation reaches 1 per μm at 3.18 eV, and at 4.12 eV all of them do, a spread of 0.95 eV. The first polarisation lies at 21° from a and the last at 5° from b, 71° apart.", "Up to 10 eV, the mean ε₂, smoothed by 0.1 eV, has 5 peaks, of which the lowest in energy and the most prominent are 5.6 at 3.3 eV, 2.1 at 6.1 eV, 2.5 at 6.6 eV and 2.2 at 7.8 eV.", "The mean indices, the absorption, its onsets and the efficiency are from n and k averaged over the three principal polarisations, whose permittivities are the eigenvalues of the complex tensor. The electronic permittivity is the mean of those eigenvalues in the static limit, and so needn't be the mean index squared.", "Sunlight (AM1.5G) offers 1.8 mA/cm² above the band gap of 3.01 eV, of which a film 500 nm thick on a mirror, with no reflection at its front, absorbs 1.1 by direct transitions. With only the radiative loss of a perfect absorber with that gap, a film's efficiency would be 2.8%."]}, "run_times": {"this_property": ["HSE06 single point with band energies (30 atoms, 36 k-points, bands at 8 k-points): 26 s on 16 vCPUs (AMD EPYC).", "r²SCAN+rVV10 single point with independent-particle optics (30 atoms, 60 k-points, 123 bands, k·p interpolation between the k-points): 21 s on 16 vCPUs (AMD EPYC).", "r²SCAN+rVV10 single point with independent-particle optics (30 atoms, 60 k-points, 1 k-point for the optics, 40 empty bands): 16 s on 16 vCPUs (AMD EPYC).", "Together these used 17 vCPU-minutes."]}}